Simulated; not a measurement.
{"formula": "SmZn12", "space_group": "I4/mmm", "property": "Raman spectrum", "method": {"name": "harmonic modes at Γ, from force constants by perturbation theory in r²SCAN", "program": "Our DFT code, with our own scripts for the modes and their symmetries", "known_error": "In our tests on 8 metals, half of 23 measured Raman lines were met within 2.1%, but three were 13 to 15% off."}, "notes": ["The lines' areas aren't calculated.", "The k-points can move a metal's low modes far: in our tests a denser mesh raised one by half in one metal, and made a large imaginary one real in another.", "Our tests of these vibrations against measurement had no crystal with a partly filled 4f shell in the core.", "The remaining notes are on the crystal's structure and ground state.", "Sm is calculated as trivalent, with its 4f electrons held in the core, so their moment and levels are left out. Its PAW file is pslibrary's, regenerated with an added f projector that was set by agreement with VASP."], "caution": "Some of these results are doubtful; see the notes after them.", "values": {"lines_allowed_by_symmetry": 8, "strongest_line_cm-1": null, "strongest_line_percent_of_area": null, "strongest_line_efficiency_1e-9_per_cm_per_sr": null, "total_efficiency_1e-9_per_cm_per_sr": null, "lines": [{"frequency_cm-1": 73, "symmetry": "Eg", "kinetic_energy_and_motion": "Zn 100%"}, {"frequency_cm-1": 93, "symmetry": "B1g", "kinetic_energy_and_motion": "Zn 100%"}, {"frequency_cm-1": 130, "symmetry": "A1g", "kinetic_energy_and_motion": "Zn 100%"}, {"frequency_cm-1": 137, "symmetry": "B2g", "kinetic_energy_and_motion": "Zn 100%"}, {"frequency_cm-1": 142, "symmetry": "Eg", "kinetic_energy_and_motion": "Zn 100%"}, {"frequency_cm-1": 179, "symmetry": "B1g", "kinetic_energy_and_motion": "Zn 100%"}, {"frequency_cm-1": 182, "symmetry": "A1g", "kinetic_energy_and_motion": "Zn 100%"}, {"frequency_cm-1": 204, "symmetry": "B2g", "kinetic_energy_and_motion": "Zn 100%"}], "optical_modes_by_where_symmetry_allows_them": {"Raman": "2A1g + 2B1g + 2B2g + 2Eg", "infrared": "4A2u + 7Eu", "neither Raman nor infrared": "A1u + 2A2g + 2B1u + 3B2u"}}, "structure": {"cell": {"a": 8.796, "c": 5.126}, "sites": [["Sm", "2a", 0, 0, 0], ["Zn", "8f", 0.25, 0.25, 0.25], ["Zn", "8i", 0.3555, 0, 0], ["Zn", "8j", 0.2799, 0.5, 0]], "relaxed_in": "r²SCAN", "starting_structure": "a measured one from the Crystallography Open Database"}, "ground_state": {"method": "r²SCAN", "program": "our DFT code", "energy_above_hull_meV_per_atom": 8, "magnetic_order_without_4f_moments": "none"}, "notes_on_the_results": {"notes": ["In r²SCAN the crystal has no gap, so any laser would be in resonance.", "A separate calculation of its harmonic spectrum, by frozen waves, found no imaginary mode at its own wavevectors."]}, "run_times": {"this_property": ["Our DFT code, r²SCAN DFPT Γ-point phonons with their ground state (13 atoms, 500 k-points): 35 min on 16 vCPUs (Intel Xeon)."]}}